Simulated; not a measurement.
{"material": "amorphous SiO₂/largely crystalline HfO₂ with an oxide layer of 75% Dy and 25% Tl", "family": "dipole layers between amorphous silica and largely crystalline hafnia", "design": {"dopant": "Tl", "codopant": "Dy", "share": 75}, "added_cations_1e14_per_cm2": {"Dy": 5.44, "Tl": 1.81}, "method": "Learned potentials made this structure. NEP89 quenched the two films, and PET-MAD relaxed them, and then, with every mass set to 25 u, melted the middle of the stack at 5000 K, held it at 3200 K for 4.5 ps, cooled it to 1400 K in 9 ps and then to 100 K, and relaxed it. r²SCAN in our DFT code at 500 eV (PAW, Γ point, dipole correction) then relaxed it for up to 12 steps, towards 0.12 eV/Å. Atoms tagged 0 stayed where the potentials put them, and those tagged 2 moved as one body. The undoped stacks' and crystalline oxides' values were calculated beforehand in our DFT code, with the same PAW files. A threshold shift is the vacuum step of a blank, which is the same stack with a layer of HfO₂, less this stack's. The learned potential is poor for open 4f shells, so it melted Y in place of Dy, and only the DFT relaxation tells the two apart. There Dy is trivalent, with its 4f electrons held in the core, so their levels are left out of the gap.", "check_against_measurements": "This method missed its check: for six elements, differences between mean shifts were 0.32 V off, where 0.25 was allowed and predicting no change gives 0.44. That supports a large change's direction, and not its size. The other quantities are unchecked. Measured with Dy alone, in other stacks: about −0.25 V from a 1 nm cap, of which an unknown share reached the interface (Van Elshocht et al., Journal of Vacuum Science and Technology B 27, 209, 2009). No measured shift was compared for Tl.", "limits": "There is no silicon channel, gate metal or fixed charge, and the layer was put at the interface by hand. The potentials have no explicit long-range electrostatics. PET-MAD's energies favour large dipoles more than r²SCAN's do, so it probably exaggerates differences between layers. The slab's free faces can set its gap. The melt's height is fixed by an assumed volume for each oxide, which the added thickness mostly repeats.", "note": "This is one small glass. Its step scatters from glass to glass by 0.6 to 1.2 V, depending on the layer, so only the mean of many is a prediction. A state's shares are as our DFT code divides it among the atoms, and another division would give other shares.", "caution": "Some of these results are doubtful; see the notes after them.", "zero_of_the_shifts": "The blank only adds HfO₂ to HfO₂, which should shift nothing, yet its vacuum step lies 0.26 ± 0.05 V from that of the stack with no layer, for an unknown cause. So the zero of these shifts is unsure by about that much, and those from the blank were mostly more negative than the measured ones.", "threshold_shift_of_all_cells_V": {"mean": -0.504, "standard_error": 0.078, "cells": 124, "mean_from_the_stack_with_no_layer": -0.222}, "r2SCAN": {"vacuum_step_hafnia_less_silica_eV": -1.839, "slab_gap_eV": 3.922, "highest_filled_state_shares": {"Si": 0.0, "O": 0.66, "Hf": 0.02, "Dy": 0.03, "Tl": 0.28}, "lowest_empty_state_shares": {"Si": 0.0, "O": 0.4, "Hf": 0.6, "Dy": 0.0, "Tl": 0.0}, "threshold_shift_V": 0.212, "largest_force_left_eV_per_angstrom": 0.113, "dopants": {"Dy": {"effective_coordination_number": 4.98, "oxygen_bond_angstrom": 2.241, "share_of_its_oxygens_on_Si": 0.37, "share_of_its_oxygens_on_Hf": 0.63}, "Tl": {"effective_coordination_number": 5.0, "oxygen_bond_angstrom": 2.794, "share_of_its_oxygens_on_Si": 0.54, "share_of_its_oxygens_on_Hf": 0.38}}, "Si_O_Si_bridges": 45, "oxygens_on_one_Si": 7, "O_O_bonds": 0}, "structure_from_the_learned_potentials": {"cell_angstrom": [10.5, 10.5, 29.0], "elements": "Si Si O O Si O O Si O Si Si Si O O O O Si Si O O O O Si O O O O O Si O Si O O O O O Si O Si O Si O O O O O O O O O Si O Si Si Si Si O Si O O O O O Si Si O O O O O O Si O O O O O O Hf O O O O O Hf O O Hf O Hf O O Hf O O O Hf Hf O Hf Hf O O Hf O O O O Hf Hf O Hf Hf Hf O O O O Hf O O O O O O O Hf O Hf Hf O O Hf O O O O Hf Hf Hf O Hf O O O O O Dy Tl Dy O Dy Dy O Tl O O O Dy O O Dy", "tags": "100111101110010111010010101001011010100111000111111010001110000100111010112212212112222221111121121222211212222121211112221111112122212121211122111111111111111111", "positions_angstrom": [[4.846, 2.983, 12.958], [10.06, 7.42, 6.186], [2.42, 7.739, 7.324], [3.594, 8.194, 9.698], [0.096, 10.439, 13.686], [0.584, 3.536, 9.248], [6.018, 5.66, 10.044], [6.4, 3.985, 6.732], [5.525, 10.236, 10.498], [2.258, 1.658, 12.053], [8.069, 2.4, 11.418], [7.18, 6.887, 5.88], [9.618, 8.591, 7.238], [3.4, 0.308, 12.201], [2.889, 2.609, 8.248], [0.726, 9.464, 9.71], [0.367, 3.638, 10.833], [7.324, 4.772, 9.506], [6.654, 5.325, 5.79], [0.167, 5.182, 11.26], [2.307, 5.9, 5.529], [6.117, 7.909, 5.149], [4.742, 5.07, 10.894], [0.992, 3.598, 6.723], [4.163, 3.955, 9.894], [8.722, 7.001, 5.32], [9.845, 7.634, 10.865], [6.251, 1.048, 8.296], [8.091, 9.01, 7.603], [3.275, 2.574, 13.164], [3.432, 8.661, 8.175], [1.953, 1.094, 10.489], [1.143, 1.215, 13.263], [0.709, 1.144, 8.17], [7.309, 3.525, 10.515], [4.889, 4.062, 7.302], [9.363, 6.124, 11.139], [2.571, 5.163, 8.003], [4.986, 8.916, 5.774], [1.83, 8.159, 11.73], [1.603, 0.21, 9.166], [10.269, 9.781, 12.214], [0.806, 8.001, 5.282], [0.138, 6.085, 6.947], [6.625, 2.439, 6.151], [5.286, 1.995, 11.742], [7.778, 1.016, 10.602], [8.458, 6.038, 12.46], [9.648, 2.697, 11.266], [8.591, 5.718, 9.768], [3.326, 7.679, 11.202], [2.778, 10.134, 8.167], [0.416, 8.778, 11.135], [1.266, 2.675, 8.057], [3.678, 4.028, 8.369], [6.469, 0.862, 6.672], [3.514, 6.083, 11.115], [5.02, 0.403, 11.9], [7.712, 2.31, 12.962], [7.447, 4.266, 7.932], [7.717, 10.283, 6.615], [4.834, 8.659, 7.38], [3.55, 8.438, 5.088], [6.806, 0.24, 9.601], [1.484, 5.181, 6.777], [7.299, 7.582, 7.365], [1.606, 3.187, 11.748], [7.69, 9.462, 9.101], [9.296, 0.426, 14.466], [5.354, 0.035, 5.747], [4.28, 8.212, 12.362], [2.321, 7.546, 5.71], [5.365, 9.406, 18.471], [7.631, 2.565, 18.365], [3.729, 4.362, 23.861], [6.174, 7.856, 23.909], [7.848, 0.785, 20.295], [6.494, 6.104, 22.097], [7.611, 0.856, 22.377], [10.369, 4.784, 14.724], [3.773, 6.101, 21.901], [2.863, 9.924, 17.966], [6.397, 9.294, 15.812], [9.028, 9.604, 21.9], [7.611, 4.355, 22.383], [8.982, 7.857, 23.858], [3.728, 0.857, 23.852], [2.362, 7.853, 22.379], [6.169, 0.852, 23.902], [1.411, 4.212, 18.115], [5.099, 4.481, 12.376], [7.977, 9.54, 18.105], [9.113, 9.428, 19.784], [3.096, 7.862, 20.147], [8.975, 0.858, 23.853], [7.865, 7.842, 20.338], [3.798, 9.747, 19.722], [10.276, 6.104, 23.486], [3.226, 2.558, 17.996], [2.362, 4.356, 22.383], [5.027, 9.602, 23.48], [6.493, 2.606, 22.095], [1.248, 9.605, 22.099], [6.645, 4.608, 18.511], [1.005, 2.813, 16.663], [6.173, 4.351, 23.912], [3.255, 4.142, 15.465], [9.021, 2.61, 21.901], [5.025, 6.103, 23.488], [2.359, 0.856, 22.381], [3.772, 2.612, 21.902], [9.176, 6.3, 19.719], [7.614, 7.854, 22.382], [3.942, 2.638, 19.862], [1.243, 6.104, 22.092], [0.474, 2.893, 19.308], [5.31, 6.315, 18.352], [10.34, 7.953, 19.477], [9.108, 2.43, 19.765], [8.98, 4.362, 23.858], [3.775, 9.602, 21.896], [1.242, 2.605, 22.091], [2.575, 0.904, 20.213], [5.821, 1.144, 16.779], [2.583, 4.342, 20.153], [10.457, 5.413, 18.462], [4.347, 2.558, 16.116], [8.941, 7.521, 15.677], [10.274, 9.604, 23.488], [3.811, 6.013, 19.64], [0.924, 7.852, 23.908], [0.918, 0.856, 23.91], [5.024, 2.605, 23.488], [6.523, 6.348, 15.673], [0.922, 4.352, 23.909], [8.123, 4.379, 20.162], [3.731, 7.855, 23.851], [4.548, 9.734, 16.595], [10.273, 2.605, 23.486], [7.392, 7.813, 16.744], [5.155, 1.042, 19.768], [6.705, 0.617, 18.516], [6.498, 9.603, 22.089], [9.021, 6.106, 21.9], [3.597, 0.629, 15.487], [5.776, 10.358, 13.208], [5.201, 4.236, 19.878], [3.096, 9.318, 13.885], [0.748, 7.707, 16.702], [1.338, 3.36, 14.532], [3.8, 8.13, 15.662], [1.391, 1.092, 18.084], [4.416, 5.931, 16.264], [7.894, 6.203, 18.155], [6.88, 8.199, 12.129], [2.804, 5.722, 17.916], [10.068, 0.586, 19.108], [5.529, 2.686, 14.405], [8.517, 5.687, 14.555], [1.048, 9.416, 14.493], [5.549, 3.963, 16.975], [7.157, 0.89, 14.533]]}, "structure_after_r2SCAN": {"cell_angstrom": [10.5, 10.5, 29.0], "elements": "Si Si O O Si O O Si O Si Si Si O O O O Si Si O O O O Si O O O O O Si O Si O O O O O Si O Si O Si O O O O O O O O O Si O Si Si Si Si O Si O O O O O Si Si O O O O O O Si O O O O O O Hf O O O O O Hf O O Hf O Hf O O Hf O O O Hf Hf O Hf Hf O O Hf O O O O Hf Hf O Hf Hf Hf O O O O Hf O O O O O O O Hf O Hf Hf O O Hf O O O O Hf Hf Hf O Hf O O O O O Dy Tl Dy O Dy Dy O Tl O O O Dy O O Dy", "tags": "100111101110010111010010101001011010100111000111111010001110000100111010112212212112222221111121121222211212222121211112221111112122212121211122111111111111111111", "positions_angstrom": [[5.087, 2.96, 12.85], [10.06, 7.42, 6.186], [2.42, 7.739, 7.324], [3.644, 8.173, 9.68], [0.386, 10.458, 13.718], [0.64, 3.566, 9.239], [6.11, 5.661, 10.002], [6.4, 3.985, 6.732], [5.674, 10.186, 10.485], [2.424, 1.67, 11.996], [8.261, 2.391, 11.338], [7.18, 6.887, 5.88], [9.618, 8.591, 7.238], [3.548, 0.318, 12.131], [2.889, 2.609, 8.248], [0.757, 9.475, 9.73], [0.531, 3.668, 10.832], [7.43, 4.792, 9.485], [6.654, 5.325, 5.79], [0.319, 5.226, 11.196], [2.307, 5.9, 5.529], [6.117, 7.909, 5.149], [4.843, 5.066, 10.847], [0.992, 3.598, 6.723], [4.222, 3.951, 9.875], [8.722, 7.001, 5.32], [9.876, 7.67, 10.925], [6.251, 1.048, 8.296], [8.091, 9.01, 7.603], [3.517, 2.57, 13.085], [3.432, 8.661, 8.175], [2.028, 1.1, 10.467], [1.366, 1.263, 13.255], [0.709, 1.144, 8.17], [7.489, 3.565, 10.516], [4.889, 4.062, 7.302], [9.481, 6.12, 11.077], [2.571, 5.163, 8.003], [4.986, 8.916, 5.774], [1.895, 8.08, 11.685], [1.617, 0.218, 9.163], [10.468, 9.79, 12.28], [0.806, 8.001, 5.282], [0.138, 6.085, 6.947], [6.625, 2.439, 6.151], [5.487, 1.96, 11.637], [7.946, 1.054, 10.462], [8.589, 5.916, 12.392], [9.838, 2.701, 11.262], [8.702, 5.75, 9.699], [3.392, 7.654, 11.181], [2.778, 10.134, 8.167], [0.506, 8.772, 11.157], [1.266, 2.675, 8.057], [3.678, 4.028, 8.369], [6.469, 0.862, 6.672], [3.617, 6.062, 11.122], [5.17, 0.383, 11.856], [7.936, 2.212, 12.872], [7.447, 4.266, 7.932], [7.717, 10.283, 6.615], [4.834, 8.659, 7.38], [3.55, 8.438, 5.088], [6.898, 0.252, 9.565], [1.484, 5.181, 6.777], [7.299, 7.582, 7.365], [1.804, 3.22, 11.707], [7.748, 9.45, 9.101], [9.608, 0.444, 14.525], [5.354, 0.035, 5.747], [4.376, 8.211, 12.303], [2.321, 7.546, 5.71], [6.119, 9.262, 18.257], [8.387, 2.442, 18.129], [4.584, 4.212, 23.679], [7.029, 7.706, 23.726], [8.607, 0.662, 20.084], [7.349, 5.954, 21.914], [8.466, 0.706, 22.194], [10.875, 4.846, 14.734], [4.628, 5.951, 21.718], [3.586, 9.745, 17.869], [7.0, 9.199, 15.63], [9.883, 9.454, 21.718], [8.467, 4.205, 22.2], [9.837, 7.706, 23.675], [4.583, 0.707, 23.67], [3.218, 7.703, 22.196], [7.024, 0.701, 23.719], [2.186, 4.048, 17.981], [5.283, 4.472, 12.302], [8.697, 9.424, 17.907], [9.868, 9.285, 19.569], [3.9, 7.719, 20.012], [9.831, 0.708, 23.671], [8.633, 7.702, 20.148], [4.596, 9.597, 19.56], [11.131, 5.954, 23.303], [3.871, 2.455, 17.891], [3.218, 4.205, 22.2], [5.882, 9.452, 23.298], [7.348, 2.456, 21.912], [2.103, 9.454, 21.916], [7.379, 4.48, 18.278], [1.629, 2.651, 16.553], [7.028, 4.201, 23.73], [3.716, 4.105, 15.474], [9.876, 2.459, 21.718], [5.88, 5.952, 23.306], [3.214, 0.706, 22.199], [4.627, 2.462, 21.72], [9.928, 6.154, 19.502], [8.469, 7.704, 22.2], [4.722, 2.495, 19.704], [2.099, 5.953, 21.909], [1.258, 2.726, 19.189], [6.067, 6.217, 18.193], [11.058, 7.811, 19.178], [9.871, 2.305, 19.566], [9.835, 4.212, 23.676], [4.631, 9.452, 21.714], [2.098, 2.454, 21.909], [3.394, 0.761, 20.056], [6.418, 1.063, 16.586], [3.388, 4.184, 20.016], [11.204, 5.216, 18.306], [4.873, 2.51, 16.025], [9.46, 7.466, 15.464], [11.13, 9.453, 23.305], [4.605, 5.873, 19.501], [1.779, 7.702, 23.726], [1.774, 0.706, 23.728], [5.88, 2.454, 23.305], [7.081, 6.266, 15.581], [1.778, 4.202, 23.726], [8.882, 4.236, 19.971], [4.587, 7.705, 23.668], [5.161, 9.648, 16.458], [11.129, 2.455, 23.303], [7.986, 7.762, 16.627], [5.943, 0.918, 19.535], [7.464, 0.527, 18.273], [7.354, 9.453, 21.906], [9.877, 5.956, 21.718], [4.066, 0.569, 15.487], [5.884, 10.327, 13.185], [5.992, 4.084, 19.675], [3.453, 9.381, 13.918], [1.292, 7.182, 16.201], [1.778, 3.347, 14.514], [4.384, 8.076, 15.522], [2.126, 0.921, 17.906], [4.984, 5.886, 16.145], [8.648, 6.055, 17.93], [6.944, 8.066, 12.066], [3.533, 5.615, 17.842], [10.809, 0.452, 18.915], [5.837, 2.648, 14.244], [8.945, 5.608, 14.454], [1.402, 9.479, 14.504], [6.171, 3.858, 16.808], [7.48, 0.782, 14.423]]}, "notes_on_the_results": {"known_limit": "Where our DFT code holds a lanthanide's 4f shell in the core, it uses pslibrary's PAW files with an added f projector. That projector was set by agreement with VASP, so a repeat in VASP isn't wholly independent. "}, "run_times": ["melt and quench of 2 cells with the learned potential PET-MAD, 64 runs (162 atoms): 2,609 to 7,715 s each on 4 vCPUs (AMD EPYC, Intel Xeon).", "r²SCAN relaxation in our DFT code, 124 runs (162 atoms): 99 to 851 s each on 16 vCPUs (AMD EPYC, Intel Xeon).", "HSE06 single point in our DFT code, 4 runs (162 atoms): 441 to 795 s each on 16 vCPUs (AMD EPYC, Intel Xeon)."]}